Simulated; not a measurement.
{"material": "Ge/In₀.₂₅Al₀.₇₅P on Ge(110)", "family": "junctions between semiconductors of different families", "design": {"substrate": "Ge", "face": "110", "first": "Ge", "second": "In0.25Al0.75P"}, "junction": "Ge/In₀.₂₅Al₀.₇₅P on Ge(110)", "substrate": "Ge", "face": "110", "method": "VASP. Each layer is strained to the substrate's lattice and relaxed in r²SCAN+rVV10. Its band edges are HSE06's, plus the shift that spin–orbit coupling gives the valence edge in r²SCAN. A superlattice of the two, relaxed in r²SCAN, lines them up. An alloy's conduction edge is the centre of its lowest unfolded valley. Its valence edge comes from the centre of its cell's three top levels, split again by the standard three-band formula, with its parents' calculated splitting under this strain and the cell's own strength of spin–orbit coupling.", "check_against_measurements": {"summary": "Against 14 measured junctions between families, the barrier for holes missed by 0.38 eV on average and by up to 0.75. Ten have germanium or its tin alloy as one side, six of them from one laboratory, and all ten steps came out too large in size. Only two join a III–V to a II–VI, and both came out about 0.2 eV too small. The other two, with silicon and copper chloride, came out 0.6 eV too small, and silicon-rich layers were left out of these rules after that was seen. Ten were measured on (001), where the offset depends on the interface's make-up, and all were calculated on (110). Barriers for electrons missed by 0.34 on average, their changes were no better than predicting none, and the gaps weren't scored.", "properties": {"barrier for holes": {"bar": "missed, with values 0.38 eV off on average against a bar of 0.34, though its error in a change is 0.17 where predicting no change has 0.49", "least_change_taken_as_resolved": "0.65 eV"}}, "failed": {"barrier for electrons": "an error in a change of 0.34 eV, against a bar of 0.17 and 0.33 for predicting no change"}}, "limits": "The atoms are at rest and the interfaces abrupt. Each layer is taken as coherent and uniform, whether or not it could be grown so. This method's gaps are mostly too small, by up to about 0.3 eV in cubic III–V compounds, 0.5 in cubic II–VI ones and 0.9 in ZnO, so it can close a narrow gap that is really open. Real interfaces between families mix and dope each other, which is left out. Against the centre of the top levels in cells of 256 atoms, in r²SCAN without spin–orbit coupling, an alloy's valence edge was mostly within 0.04 eV, but up to 0.12 too low in alloys of very unlike anions, whose highest, partly localised level lay up to 0.18 above it. The small cell also mixes the valleys, so the conduction edge can lie 0.3 eV above the cell's lowest level, and is then uncertain by about 0.1.", "definition": "A barrier is the step in energy that a carrier meets in passing from the first layer into the second, as the mean of the superlattice's two interfaces. For electrons it is the second layer's conduction edge less the first's, and for holes the first layer's valence edge less the second's.", "barriers_eV": {"HSE06": {"electrons": -0.047, "holes": 1.396}, "HSE06 with spin–orbit coupling": {"electrons": -0.047, "holes": 1.485}}, "alignment_as_calculated": "of type II, with electrons in the second layer and holes in the first, whose edges lie 0.67 eV apart, though its smaller barrier is near enough to zero for the method's error to change the type", "first_layer": {"material": "Ge", "cell": "four atoms", "unstrained_a_by_Vegards_law_A": 5.65, "mean_strain_in_plane_percent": 0.0, "strain_along_growth_axis_percent": -0.0, "mean_tensile_stress_in_plane_GPa": -0.1, "mean_bond_lengths_A": {"Ge–Ge": 2.447}, "band_gap_eV": {"HSE06": 0.812, "HSE06 with spin–orbit coupling": 0.716}, "HSE06_valleys_above_conduction_edge_eV": {"L": [-0.0, -0.0, 0.0, 0.0], "Γ": [0.09], "Δ": [0.24, 0.24, 0.24], "X": [0.44, 0.44, 0.44]}, "r2SCAN_splitting_of_top_two_valence_bands_eV": 0.0, "structure_before_relaxing": {"cell_A": [[3.995, 0.0, 0.0], [0.0, 5.65, 0.0], [0.0, 0.0, 3.995]], "symbols": ["Ge", "Ge", "Ge", "Ge"], "positions_A": [[0.0, 0.0, 0.999], [0.0, 1.412, 2.996], [1.998, 2.825, 2.996], [1.998, 4.238, 0.999]]}, "structure_after_relaxing": {"cell_A": [[3.995, 0.0, 0.0], [0.0, 5.65, 0.0], [0.0, 0.0, 3.995]], "symbols": ["Ge", "Ge", "Ge", "Ge"], "positions_A": [[0.0, 0.0, 0.999], [0.0, 1.412, 2.996], [1.998, 2.825, 2.996], [1.998, 4.238, 0.999]]}}, "second_layer": {"material": "In0.25Al0.75P", "cell": "one special quasirandom structure of 32 atoms", "unstrained_a_by_Vegards_law_A": 5.569, "mean_strain_in_plane_percent": 1.45, "strain_along_growth_axis_percent": -1.0, "mean_tensile_stress_in_plane_GPa": 2.7, "mean_bond_lengths_A": {"Al–P": 2.393, "In–P": 2.537}, "band_gap_eV": {"HSE06": 2.161, "HSE06 with spin–orbit coupling": 2.155}, "HSE06_valleys_above_conduction_edge_eV": {"X": [0.03, 0.01, 0.0], "Δ": [0.16, 0.15, 0.13], "L": [0.71, 0.72, 0.9, 0.91], "Γ": [0.84]}, "splitting_of_top_two_valence_bands_from_its_parents_under_this_strain_eV": 0.144, "small_cells_own_highest_level_above_the_valence_edge_eV": 0.009, "structure_before_relaxing": {"cell_A": [[7.99, 0.0, 0.0], [0.0, 11.3, 0.0], [0.0, 0.0, 7.808]], "symbols": ["In", "P", "In", "P", "Al", "P", "Al", "P", "Al", "P", "In", "P", "Al", "P", "Al", "P", "Al", "P", "In", "P", "Al", "P", "Al", "P", "Al", "P", "Al", "P", "Al", "P", "Al", "P"], "positions_A": [[0.0, 0.0, 0.976], [0.0, 1.412, 2.928], [1.998, 2.825, 2.928], [1.998, 4.238, 0.976], [0.0, 0.0, 4.88], [0.0, 1.412, 6.832], [1.998, 2.825, 6.832], [1.998, 4.238, 4.88], [0.0, 5.65, 0.976], [0.0, 7.062, 2.928], [1.998, 8.475, 2.928], [1.998, 9.888, 0.976], [0.0, 5.65, 4.88], [0.0, 7.062, 6.832], [1.998, 8.475, 6.832], [1.998, 9.888, 4.88], [3.995, 0.0, 0.976], [3.995, 1.412, 2.928], [5.993, 2.825, 2.928], [5.993, 4.238, 0.976], [3.995, 0.0, 4.88], [3.995, 1.412, 6.832], [5.993, 2.825, 6.832], [5.993, 4.238, 4.88], [3.995, 5.65, 0.976], [3.995, 7.062, 2.928], [5.993, 8.475, 2.928], [5.993, 9.888, 0.976], [3.995, 5.65, 4.88], [3.995, 7.062, 6.832], [5.993, 8.475, 6.832], [5.993, 9.888, 4.88]]}, "structure_after_relaxing": {"cell_A": [[7.99, 0.0, 0.0], [0.0, 11.3, 0.0], [0.0, 0.0, 7.797]], "symbols": ["In", "P", "In", "P", "Al", "P", "Al", "P", "Al", "P", "In", "P", "Al", "P", "Al", "P", "Al", "P", "In", "P", "Al", "P", "Al", "P", "Al", "P", "Al", "P", "Al", "P", "Al", "P"], "positions_A": [[-0.019, -0.045, 0.92], [-0.001, 1.33, 3.018], [2.018, 2.835, 2.936], [1.999, 4.337, 0.881], [-0.015, -0.026, 4.928], [-0.007, 1.534, 6.727], [2.013, 2.857, 6.808], [2.006, 4.357, 4.966], [-0.015, 5.668, 0.93], [-0.099, 6.988, 2.925], [2.012, 8.433, 2.947], [2.099, 9.87, 0.87], [-0.016, 5.672, 4.917], [0.001, 7.117, 6.822], [2.013, 8.45, 6.805], [1.994, 9.96, 4.985], [4.013, -0.037, 0.925], [3.997, 1.243, 2.921], [5.973, 2.835, 2.937], [5.992, 4.313, 0.869], [4.009, -0.033, 4.921], [4.007, 1.447, 6.822], [5.981, 2.845, 6.809], [5.983, 4.334, 4.981], [4.01, 5.665, 0.926], [4.095, 6.963, 2.932], [5.977, 8.435, 2.944], [5.891, 9.782, 0.966], [4.009, 5.664, 4.915], [3.994, 7.093, 6.807], [5.977, 8.444, 6.808], [5.993, 9.872, 4.89]]}}, "superlattice_before_relaxing": {"cell_A": [[7.99, 0.0, 0.0], [0.0, 11.3, 0.0], [0.0, 0.0, 31.575]], "symbols": ["Ge", "Ge", "Ge", "Ge", "Ge", "Ge", "Ge", "Ge", "Ge", "Ge", "Ge", "Ge", "Ge", "Ge", "Ge", "Ge", "Ge", "Ge", "Ge", "Ge", "Ge", "Ge", "Ge", "Ge", "Ge", "Ge", "Ge", "Ge", "Ge", "Ge", "Ge", "Ge", "Ge", "Ge", "Ge", "Ge", "Ge", "Ge", "Ge", "Ge", "Ge", "Ge", "Ge", "Ge", "Ge", "Ge", "Ge", "Ge", "Ge", "Ge", "Ge", "Ge", "Ge", "Ge", "Ge", "Ge", "Ge", "Ge", "Ge", "Ge", "Ge", "Ge", "Ge", "Ge", "In", "P", "In", "P", "Al", "P", "Al", "P", "Al", "P", "In", "P", "Al", "P", "Al", "P", "Al", "P", "In", "P", "Al", "P", "Al", "P", "Al", "P", "Al", "P", "Al", "P", "Al", "P", "In", "P", "In", "P", "Al", "P", "Al", "P", "Al", "P", "In", "P", "Al", "P", "Al", "P", "Al", "P", "In", "P", "Al", "P", "Al", "P", "Al", "P", "Al", "P", "Al", "P", "Al", "P"], "positions_A": [[7.99, 0.0, 0.999], [7.99, 1.412, 2.996], [1.998, 2.825, 2.996], [1.998, 4.238, 0.999], [7.99, 0.0, 4.994], [7.99, 1.412, 6.992], [1.998, 2.825, 6.992], [1.998, 4.238, 4.994], [7.99, 0.0, 8.989], [7.99, 1.412, 10.987], [1.998, 2.825, 10.987], [1.998, 4.238, 8.989], [7.99, 0.0, 12.984], [7.99, 1.412, 14.982], [1.998, 2.825, 14.982], [1.998, 4.238, 12.984], [7.99, 5.65, 0.999], [7.99, 7.062, 2.996], [1.998, 8.475, 2.996], [1.998, 9.888, 0.999], [7.99, 5.65, 4.994], [7.99, 7.062, 6.992], [1.998, 8.475, 6.992], [1.998, 9.888, 4.994], [7.99, 5.65, 8.989], [7.99, 7.062, 10.987], [1.998, 8.475, 10.987], [1.998, 9.888, 8.989], [7.99, 5.65, 12.984], [7.99, 7.062, 14.982], [1.998, 8.475, 14.982], [1.998, 9.888, 12.984], [3.995, 0.0, 0.999], [3.995, 1.412, 2.996], [5.993, 2.825, 2.996], [5.993, 4.238, 0.999], [3.995, 0.0, 4.994], [3.995, 1.412, 6.992], [5.993, 2.825, 6.992], [5.993, 4.238, 4.994], [3.995, 0.0, 8.989], [3.995, 1.412, 10.987], [5.993, 2.825, 10.987], [5.993, 4.238, 8.989], [3.995, 0.0, 12.984], [3.995, 1.412, 14.982], [5.993, 2.825, 14.982], [5.993, 4.238, 12.984], [3.995, 5.65, 0.999], [3.995, 7.062, 2.996], [5.993, 8.475, 2.996], [5.993, 9.888, 0.999], [3.995, 5.65, 4.994], [3.995, 7.062, 6.992], [5.993, 8.475, 6.992], [5.993, 9.888, 4.994], [3.995, 5.65, 8.989], [3.995, 7.062, 10.987], [5.993, 8.475, 10.987], [5.993, 9.888, 8.989], [3.995, 5.65, 12.984], [3.995, 7.062, 14.982], [5.993, 8.475, 14.982], [5.993, 9.888, 12.984], [7.971, 11.255, 16.9], [7.99, 1.33, 18.999], [2.018, 2.835, 18.917], [1.999, 4.337, 16.861], [7.975, 11.274, 20.909], [7.983, 1.534, 22.707], [2.013, 2.857, 22.788], [2.006, 4.357, 20.947], [7.975, 5.668, 16.91], [7.892, 6.988, 18.905], [2.012, 8.433, 18.928], [2.099, 9.87, 16.851], [7.974, 5.672, 20.898], [0.001, 7.117, 22.803], [2.013, 8.45, 22.785], [1.994, 9.96, 20.965], [4.013, 11.263, 16.905], [3.997, 1.243, 18.901], [5.973, 2.835, 18.918], [5.992, 4.313, 16.849], [4.009, 11.267, 20.902], [4.007, 1.447, 22.802], [5.981, 2.845, 22.789], [5.983, 4.334, 20.961], [4.01, 5.665, 16.907], [4.095, 6.963, 18.913], [5.977, 8.435, 18.924], [5.891, 9.782, 16.947], [4.009, 5.664, 20.896], [3.994, 7.093, 22.788], [5.977, 8.444, 22.789], [5.993, 9.872, 20.87], [7.971, 11.255, 24.698], [7.99, 1.33, 26.796], [2.018, 2.835, 26.714], [1.999, 4.337, 24.659], [7.975, 11.274, 28.706], [7.983, 1.534, 30.505], [2.013, 2.857, 30.586], [2.006, 4.357, 28.744], [7.975, 5.668, 24.708], [7.892, 6.988, 26.702], [2.012, 8.433, 26.725], [2.099, 9.87, 24.648], [7.974, 5.672, 28.695], [0.001, 7.117, 30.6], [2.013, 8.45, 30.582], [1.994, 9.96, 28.762], [4.013, 11.263, 24.703], [3.997, 1.243, 26.699], [5.973, 2.835, 26.715], [5.992, 4.313, 24.646], [4.009, 11.267, 28.699], [4.007, 1.447, 30.599], [5.981, 2.845, 30.587], [5.983, 4.334, 28.759], [4.01, 5.665, 24.704], [4.095, 6.963, 26.71], [5.977, 8.435, 26.722], [5.891, 9.782, 24.744], [4.009, 5.664, 28.693], [3.994, 7.093, 30.585], [5.977, 8.444, 30.586], [5.993, 9.872, 28.667]]}, "superlattice_after_relaxing": {"cell_A": [[7.99, 0.0, 0.0], [0.0, 11.3, 0.0], [0.0, 0.0, 31.575]], "symbols": ["Ge", "Ge", "Ge", "Ge", "Ge", "Ge", "Ge", "Ge", "Ge", "Ge", "Ge", "Ge", "Ge", "Ge", "Ge", "Ge", "Ge", "Ge", "Ge", "Ge", "Ge", "Ge", "Ge", "Ge", "Ge", "Ge", "Ge", "Ge", "Ge", "Ge", "Ge", "Ge", "Ge", "Ge", "Ge", "Ge", "Ge", "Ge", "Ge", "Ge", "Ge", "Ge", "Ge", "Ge", "Ge", "Ge", "Ge", "Ge", "Ge", "Ge", "Ge", "Ge", "Ge", "Ge", "Ge", "Ge", "Ge", "Ge", "Ge", "Ge", "Ge", "Ge", "Ge", "Ge", "In", "P", "In", "P", "Al", "P", "Al", "P", "Al", "P", "In", "P", "Al", "P", "Al", "P", "Al", "P", "In", "P", "Al", "P", "Al", "P", "Al", "P", "Al", "P", "Al", "P", "Al", "P", "In", "P", "In", "P", "Al", "P", "Al", "P", "Al", "P", "In", "P", "Al", "P", "Al", "P", "Al", "P", "In", "P", "Al", "P", "Al", "P", "Al", "P", "Al", "P", "Al", "P", "Al", "P"], "positions_A": [[7.991, 0.069, 0.999], [7.99, 1.55, 2.959], [1.998, 2.967, 2.99], [1.999, 4.271, 0.932], [7.99, 0.124, 4.952], [7.99, 1.54, 6.95], [1.999, 2.953, 6.984], [1.999, 4.364, 4.989], [7.99, 0.124, 8.941], [7.99, 1.528, 10.934], [1.997, 2.943, 10.978], [1.999, 4.365, 8.984], [7.993, 0.144, 12.943], [7.984, 1.558, 14.926], [2.027, 2.922, 14.95], [2.007, 4.37, 12.968], [7.992, 5.707, 0.98], [7.992, 7.193, 2.946], [1.999, 8.615, 2.992], [1.997, 9.94, 0.949], [7.99, 5.778, 4.954], [7.991, 7.187, 6.96], [1.999, 8.6, 6.983], [1.998, 10.01, 4.991], [7.991, 5.78, 8.966], [7.993, 7.191, 10.97], [1.996, 8.613, 10.978], [1.998, 10.015, 8.976], [7.995, 5.787, 12.974], [7.994, 7.113, 15.029], [2.016, 8.508, 14.909], [2.002, 10.025, 12.981], [3.994, 0.07, 0.978], [3.996, 1.548, 2.95], [5.993, 2.969, 2.996], [5.991, 4.278, 0.944], [3.996, 0.123, 4.952], [3.997, 1.537, 6.959], [5.993, 2.954, 6.984], [5.993, 4.365, 4.993], [3.997, 0.125, 8.963], [3.998, 1.533, 10.965], [5.996, 2.945, 10.971], [5.993, 4.365, 8.98], [3.995, 0.151, 12.985], [4.008, 1.457, 15.058], [5.967, 2.928, 14.913], [5.987, 4.384, 12.949], [3.993, 5.709, 0.986], [3.994, 7.193, 2.95], [5.992, 8.614, 2.97], [5.994, 9.942, 0.918], [3.996, 5.777, 4.953], [3.996, 7.187, 6.956], [5.993, 8.599, 6.984], [5.994, 10.007, 4.981], [3.997, 5.782, 8.959], [3.995, 7.204, 10.951], [5.997, 8.612, 11.003], [5.995, 10.011, 8.987], [3.994, 5.788, 12.934], [3.994, 7.079, 14.995], [5.976, 8.505, 14.96], [5.99, 10.028, 13.018], [7.96, 11.198, 16.908], [7.99, 1.209, 19.052], [2.015, 2.706, 18.935], [1.999, 4.263, 16.908], [7.975, 11.153, 20.952], [7.983, 1.412, 22.753], [2.01, 2.735, 22.805], [2.005, 4.236, 20.965], [7.975, 5.583, 16.973], [7.891, 6.871, 18.972], [2.008, 8.313, 18.929], [2.085, 9.793, 16.867], [7.974, 5.547, 20.945], [-0.0, 7.001, 22.835], [2.011, 8.331, 22.8], [1.994, 9.837, 20.976], [4.019, 11.157, 16.972], [3.995, 1.124, 18.965], [5.975, 2.705, 18.927], [5.993, 4.236, 16.878], [4.007, 11.144, 20.948], [4.005, 1.33, 22.834], [5.98, 2.722, 22.805], [5.982, 4.211, 20.975], [4.011, 5.581, 16.965], [4.093, 6.85, 18.976], [5.978, 8.304, 18.957], [5.903, 9.694, 17.005], [4.008, 5.541, 20.943], [3.993, 6.977, 22.824], [5.977, 8.325, 22.802], [5.992, 9.757, 20.89], [7.969, 11.141, 24.75], [7.989, 1.226, 26.853], [2.02, 2.726, 26.719], [1.997, 4.221, 24.666], [7.973, 11.13, 28.737], [7.985, 1.356, 30.579], [1.996, 2.725, 30.575], [2.001, 4.245, 28.751], [7.974, 5.548, 24.727], [7.89, 6.867, 26.715], [2.013, 8.304, 26.725], [2.097, 9.755, 24.66], [7.972, 5.547, 28.702], [-0.001, 7.032, 30.576], [1.996, 8.384, 30.611], [1.997, 9.837, 28.752], [4.011, 11.145, 24.723], [3.995, 1.133, 26.711], [5.97, 2.726, 26.726], [5.992, 4.196, 24.655], [4.01, 11.131, 28.688], [4.0, 1.358, 30.543], [5.993, 2.719, 30.606], [5.988, 4.213, 28.778], [4.009, 5.543, 24.73], [4.095, 6.834, 26.738], [5.974, 8.305, 26.706], [5.889, 9.668, 24.748], [4.011, 5.544, 28.73], [3.995, 7.039, 30.588], [5.994, 8.387, 30.566], [5.992, 9.751, 28.62]]}, "run_times": ["r²SCAN+rVV10 relaxation of a strained layer in VASP, 2 runs (4 to 32 atoms): 65 to 1,362 s each on 16 vCPUs (AMD EPYC, Intel Xeon).", "r²SCAN and HSE06 levels of a strained layer in VASP, 2 runs (4 to 32 atoms): 246 to 970 s each on 16 vCPUs (AMD EPYC, Intel Xeon).", "r²SCAN levels of a strained layer, without and with spin–orbit coupling, in VASP, 2 runs (4 to 32 atoms): 62 to 331 s each on 16 vCPUs (Intel Xeon).", "r²SCAN relaxation of the superlattice in VASP (128 atoms): 1,876 s on 60 vCPUs (AMD EPYC)."]}